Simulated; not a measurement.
{"formula": "Ca2V2O7", "space_group": "P-1", "property": "Seebeck coefficient against doping and temperature", "of": {"carriers": "holes"}, "method": {"name": "Boltzmann equation at a constant relaxation time, on HSE06's bands with spin–orbit coupling, as our own script fitted them to its levels and r²SCAN's", "program": "The DFT code and BoltzTraP2 26.3.1"}, "notes": ["BoltzTraP2 interpolated the bands from 76 k-points that symmetry leaves distinct, and misses further points near the edges by about 2 meV.", "Each mass is that of one parabolic band with as many holes and the same conductivity or Seebeck coefficient.", "The values without an axis are for grains of all orientations side by side. In so low a symmetry the axes are the conductivity's principal ones, which are found anew at each doping and temperature.", "While one sign of carrier conducts, the coefficient depends on how the relaxation time changes with energy, and not on its length. The second set of values has scattering in proportion to the density of states, which in doped crystals missed measurements by more, nearly always falling short, and sometimes had the wrong sign.", "Doping only moves the Fermi level in the static crystal's bands, which is crude at 10²¹ per cm³. Phonon drag and polarons are left out, and whether the crystal can be so doped or so heated isn't calculated.", "The remaining notes are on the crystal's structure and ground state.", "In our tests on thirteen oxides of pentavalent V, the gap in r²SCAN was from 13% narrower than the measured one to 30% wider, and more often wider."], "caution": "Some of these results are doubtful; see the notes after them.", "values": {"net_doping_per_cm3": [1e+18, 1e+19, 1e+20, 1e+21], "seebeck_coefficient_microvolt_per_K": {"300 K": [697, 499, 303, 125], "600 K": [781, 583, 385, 192], "900 K": [831, 633, 435, 240]}, "seebeck_coefficient_with_scattering_by_density_of_states_microvolt_per_K": {"300 K": [619, 421, 226, 59], "600 K": [722, 523, 326, 137], "900 K": [780, 581, 383, 190]}, "seebeck_coefficient_by_axis_microvolt_per_K": {"best conducting": {"300 K": [693, 495, 301, 130], "600 K": [780, 582, 384, 191], "900 K": [827, 629, 431, 235]}, "second": {"300 K": [713, 515, 318, 128], "600 K": [789, 590, 392, 199], "900 K": [839, 641, 443, 248]}, "third": {"300 K": [681, 483, 287, 106], "600 K": [768, 570, 372, 180], "900 K": [826, 628, 430, 237]}}, "conductivity_over_relaxation_time_1e18_per_ohm_m_s": {"300 K": [0.004, 0.039, 0.38, 2.9], "600 K": [0.0021, 0.021, 0.21, 1.8], "900 K": [0.0015, 0.015, 0.14, 1.3]}, "conductivity_over_relaxation_time_by_axis_1e18_per_ohm_m_s": {"best conducting": {"300 K": [0.0058, 0.057, 0.55, 4.3], "600 K": [0.0031, 0.031, 0.31, 2.7], "900 K": [0.0021, 0.021, 0.21, 1.9]}, "second": {"300 K": [0.0036, 0.036, 0.35, 2.9], "600 K": [0.0021, 0.021, 0.21, 1.8], "900 K": [0.0015, 0.015, 0.15, 1.4]}, "third": {"300 K": [0.0025, 0.024, 0.23, 1.6], "600 K": [0.0012, 0.012, 0.12, 0.96], "900 K": [0.00076, 0.0076, 0.076, 0.68]}}, "fermi_level_below_the_valence_band_top_eV": {"300 K": [-0.15, -0.09, -0.03, 0.04], "600 K": [-0.37, -0.25, -0.13, 0.0], "900 K": [-0.61, -0.43, -0.25, -0.07]}, "conductivity_mass_in_electron_masses": {"300 K": [7.1, 7.2, 7.4, 9.6], "600 K": [13, 13, 13, 15], "900 K": [19, 19, 20, 21]}, "seebeck_mass_in_electron_masses": {"300 K": [4.8, 4.8, 4.9, 4.7], "600 K": [4.6, 4.6, 4.6, 4.5], "900 K": [4.6, 4.6, 4.6, 4.5]}, "highest_power_factor_over_relaxation_time_1e10_W_per_m_K2_s": {"300 K": 5.2, "600 K": 6.7, "900 K": 7.6}, "doping_at_that_power_factor_per_cm3": {"300 K": 5e+20, "600 K": 1e+21, "900 K": 1e+21}, "seebeck_coefficient_at_that_power_factor_microvolt_per_K": {"300 K": 175, "600 K": 192, "900 K": 240}, "gap_of_these_bands_eV": 4.55}, "structure": {"cell": {"a": 6.662, "b": 6.943, "c": 7.023, "alpha": 85.81, "beta": 63.82, "gamma": 82.68}, "sites": [["Ca", "2i", 0.2361, 0.4482, 0.2375], ["Ca", "2i", 0.244, 0.841, 0.8292], ["V", "2i", 0.2246, 0.9493, 0.3447], ["V", "2i", 0.3021, 0.3334, 0.7338], ["O", "2i", 0.0384, 0.9044, 0.6299], ["O", "2i", 0.1403, 0.1807, 0.9213], ["O", "2i", 0.1555, 0.4464, 0.6037], ["O", "2i", 0.2546, 0.7862, 0.1711], ["O", "2i", 0.3643, 0.5061, 0.8604], ["O", "2i", 0.3885, 0.1295, 0.238], ["O", "2i", 0.4524, 0.8, 0.4364]], "relaxed_in": "r²SCAN", "starting_structure": "a calculated one from the Materials Project"}, "ground_state": {"method": "r²SCAN", "program": "dft", "energy_above_hull_meV_per_atom": 0, "magnetic_order": "none"}, "notes_on_the_results": {"notes": ["The holes are so heavy that they may hop rather than move in bands, which the calculation assumes.", "The bands are r²SCAN's, corrected by a fit to HSE06's own levels at 40 k-points. Near the edges the fit misses a point that is left out of it by about 3 meV, on average.", "The bands have a gap of 4.55 eV, against a gap of 3.24 eV in r²SCAN with spin–orbit coupling.", "Within 0.3 eV of their top, the valence bands have maxima at the zone-boundary point k = (0, 0.5, 0.5) (one valley), at a point near k = (0.17, 0.2, −0.37) (2 valleys, 0.17 eV lower), at a point near k = (0.3, −0.3, 0.62) (2 valleys, 0.17 eV lower), at the zone-boundary point k = (0, 0.5, 0) (one valley, 0.22 eV lower) and further off at other points. Here k is in the reciprocal axes of the conventional cell. Valleys with a barrier of under 15 meV between them count as one.", "The highest power factor is sought among the dopings of 10¹⁷ to 10²¹ per cm³ that give the coefficient the carriers' own sign, and leave the Fermi level within 0.5 eV of the gap. At 600 and 900 K it is still rising at one of those limits."], "on_the_method": {"known_error": "In our only tests with gaps over 1 eV in r²SCAN, on three oxides and TiCoSb, whose gaps reach 2.2 eV, it fell short of all 14 measured coefficients, typically by a third."}}, "run_times": {"this_property": ["r²SCAN+SOC single point with band energies, 4 runs (22 atoms, 36 k-points): from 16 s (bands at 4 k-points) to 52 s (bands at 76 k-points) on 16 vCPUs (AMD EPYC), summing to 2.0 min.", "Gaussian-process model of a hybrid's correction to the bands, 3 runs: 2 s each on 4 vCPUs (AMD EPYC), summing to 6 s.", "HSE06+SOC single point with band energies, 4 runs (22 atoms, 18 k-points, light settings): from 88 s (bands at 6 k-points) to 1.9 min (bands at 9 k-points) on 32 vCPUs (AMD EPYC), summing to 6.7 min.", "BoltzTraP2, band interpolation and Boltzmann transport (22 atoms, 22 bands, 76 irreducible k-points): 6 s on 4 vCPUs (AMD EPYC).", "BoltzTraP2, band interpolation and search for valleys (22 atoms, 22 bands, 76 irreducible k-points): 2 s on 4 vCPUs (AMD EPYC).", "Together these used 4.1 vCPU-hours."]}}